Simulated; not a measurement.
{"material": "amorphous Si₁O₁.₂₂N₀.₅₂ on 4H-SiC", "family": "amorphous insulators on GaN and silicon carbide", "design": {"channel": "4H-SiC", "host": "Si", "guest": "Si", "share": 0.4, "nitrogen": 0.3}, "what": "one periodic stack of amorphous Si₁O₁.₂₂N₀.₅₂ and 4H-SiC(0001), with two interfaces", "formula": "C120H24N24O58Si161", "method": "Quenched from the melt with the learned potential PET-MAD, and partly relaxed in r²SCAN with the channel's inner planes held. The barriers use this stack's line-up, HSE06 edges for the channel, and dielectric-dependent PBE0 edges for the vibrating glass. The channel is two mirrored halves, whose backs are capped with hydrogen and face each other across a gap.", "check_against_measurements": {"summary": "Barriers for holes were compared with 18 photoemission values from three groups, mostly of simple oxides on GaN. A change of insulator within one group's values was 0.63 eV off, against 1.03 eV for predicting no change, but among the metal oxides alone it was hardly better than predicting no change. Barriers for electrons failed the same check (1.6 eV off, no better than no change), and oxynitrides, the interface's own dipole and the other properties are unchecked.", "properties": {"barrier for holes": {"bar": "missed, with an error in a change of 0.63 eV, where 0.5 was allowed and predicting no change gives 1.03", "least_change_taken_as_resolved": "0.65 eV"}}, "failed": {"barrier for electrons": "an error in a change of 1.63 eV, against a bar of 0.50 and 1.60 for predicting no change"}}, "known_limit": "Against 12 measured cases on GaN and SiC, ten of this method's conduction edges were within about 0.8 eV, as often high as low. MgO's was about 3 eV too low, and that of an oxide of Al and Ti 1.5 eV too high. So a change in the barrier for electrons between insulators was no better than predicting none.", "caveats": ["By our own rule, a cell is partly crystallised if its cations' strongest Bragg peak is over half a perfect crystal's. Glassy ones have 0.15 to 0.4 of it, and some lie between.", "The hybrid's gaps of these glasses can miss those of real films by about 2 eV either way. Silica's is 9.9 eV against a measured 8.9 (Afanas'ev and Stesmans, 2000), and MgO's barriers on GaN are 2.3 eV for holes and 0.1 for electrons, against a measured 1.2 and 2.8 (Supardan and colleagues, 2019)."], "against_photoemission": "This very pair wasn't compared. In the check's SiO₂ on 4H-SiC, the insulator's conduction edge over the channel's valence edge is 0.13 eV above one group's measured value, and the barrier for holes is 0.88 eV above one group's measured value. Nitrogen moves the valence edge, and this design may miss by another amount.", "quench_ps": 13.8, "partly_crystallised": false, "strongest_bragg_peak_of_the_cations": 0.323, "barriers_ev": {"electrons": 3.102, "holes": 0.337}, "r2scan_gap_at_one_k_point_ev": 0.349, "largest_force_left_ev_angstrom": 0.08, "structure_from_learned_potential": {"lattice_angstrom": [[9.228, 5.328, 0.0], [-9.228, 5.328, 0.0], [0.0, 0.0, 46.044]], "sites_fractional": [["Si", 0.0025, 0.5031, 0.5972], ["Si", 0.172, 0.8392, 0.5946], ["Si", 0.0043, 0.003, 0.5935], ["Si", 0.1834, 0.3301, 0.5976], ["Si", 0.3293, 0.6573, 0.5967], ["Si", 0.3396, 0.164, 0.5936], ["Si", 0.5161, 0.5088, 0.5954], ["Si", 0.6735, 0.8369, 0.5978], ["Si", 0.4941, 0.9974, 0.5966], ["Si", 0.6715, 0.3311, 0.5942], ["Si", 0.8416, 0.6681, 0.595], ["Si", 0.8313, 0.1643, 0.5944], ["C", 0.168, 0.6669, 0.5826], ["C", 0.3366, 0.9988, 0.5795], ["C", 0.1727, 0.166, 0.5806], ["C", 0.3414, 0.4994, 0.5821], ["C", 0.5, 0.83, 0.5848], ["C", 0.5064, 0.3365, 0.5823], ["C", 0.6772, 0.6746, 0.5816], ["C", 0.834, 0.0007, 0.5815], ["C", 0.6661, 0.1625, 0.581], ["C", 0.8369, 0.499, 0.5815], ["C", 0.0037, 0.835, 0.5812], ["C", 0.0067, 0.3337, 0.5856], ["Si", 0.1668, 0.6666, 0.541], ["Si", 0.3339, 0.9995, 0.5397], ["Si", 0.1678, 0.167, 0.5402], ["Si", 0.3348, 0.4997, 0.5409], ["Si", 0.4998, 0.8324, 0.5418], ["Si", 0.501, 0.3342, 0.5406], ["Si", 0.6686, 0.6687, 0.5406], ["Si", 0.8324, 0.9995, 0.5403], ["Si", 0.6661, 0.1653, 0.5402], ["Si", 0.834, 0.4999, 0.5404], ["Si", 0.0006, 0.8336, 0.5403], ["Si", 0.0014, 0.3336, 0.5416], ["C", 0.1667, 0.5, 0.5269], ["C", 0.3333, 0.8333, 0.5269], ["C", 0.1667, 1.0, 0.5269], ["C", 0.3333, 0.3333, 0.5269], ["C", 0.5, 0.6667, 0.5269], ["C", 0.5, 0.1667, 0.5269], ["C", 0.6667, 0.5, 0.5269], ["C", 0.8333, 0.8333, 0.5269], ["C", 0.6667, 1.0, 0.5269], ["C", 0.8333, 0.3333, 0.5269], ["C", 0.0, 0.6667, 0.5269], ["C", 0.0, 0.1667, 0.5269], ["Si", 0.1667, 0.5, 0.4858], ["Si", 0.3333, 0.8333, 0.4858], ["Si", 0.1667, 1.0, 0.4858], ["Si", 0.3333, 0.3333, 0.4858], ["Si", 0.5, 0.6667, 0.4858], ["Si", 0.5, 0.1667, 0.4858], ["Si", 0.6667, 0.5, 0.4858], ["Si", 0.8333, 0.8333, 0.4858], ["Si", 0.6667, 1.0, 0.4858], ["Si", 0.8333, 0.3333, 0.4858], ["Si", 0.0, 0.6667, 0.4858], ["Si", 0.0, 0.1667, 0.4858], ["C", 0.1667, 0.6667, 0.4721], ["C", 0.3333, 0.0, 0.4721], ["C", 0.1667, 0.1667, 0.4721], ["C", 0.3333, 0.5, 0.4721], ["C", 0.5, 0.8333, 0.4721], ["C", 0.5, 0.3333, 0.4721], ["C", 0.6667, 0.6667, 0.4721], ["C", 0.8333, 0.0, 0.4721], ["C", 0.6667, 0.1667, 0.4721], ["C", 0.8333, 0.5, 0.4721], ["C", 0.0, 0.8333, 0.4721], ["C", 0.0, 0.3333, 0.4721], ["Si", 0.1667, 0.6667, 0.4311], ["Si", 0.3333, 0.0, 0.4311], ["Si", 0.1667, 0.1667, 0.4311], ["Si", 0.3333, 0.5, 0.4311], ["Si", 0.5, 0.8333, 0.4311], ["Si", 0.5, 0.3333, 0.4311], ["Si", 0.6667, 0.6667, 0.4311], ["Si", 0.8333, 0.0, 0.4311], ["Si", 0.6667, 0.1667, 0.4311], ["Si", 0.8333, 0.5, 0.4311], ["Si", 0.0, 0.8333, 0.4311], ["Si", 0.0, 0.3333, 0.4311], ["C", 1.0, 0.5, 0.4176], ["C", 0.1667, 0.8333, 0.4176], ["C", 0.0, 0.0, 0.4176], ["C", 0.1667, 0.3333, 0.4176], ["C", 0.3333, 0.6667, 0.4176], ["C", 0.3333, 0.1667, 0.4176], ["C", 0.5, 0.5, 0.4176], ["C", 0.6667, 0.8333, 0.4176], ["C", 0.5, 1.0, 0.4176], ["C", 0.6667, 0.3333, 0.4176], ["C", 0.8333, 0.6667, 0.4176], ["C", 0.8333, 0.1667, 0.4176], ["Si", 1.0, 0.5, 0.3764], ["Si", 0.1667, 0.8333, 0.3764], ["Si", 0.0, 0.0, 0.3764], ["Si", 0.1667, 0.3333, 0.3764], ["Si", 0.3333, 0.6667, 0.3764], ["Si", 0.3333, 0.1667, 0.3764], ["Si", 0.5, 0.5, 0.3764], ["Si", 0.6667, 0.8333, 0.3764], ["Si", 0.5, 1.0, 0.3764], ["Si", 0.6667, 0.3333, 0.3764], ["Si", 0.8333, 0.6667, 0.3764], ["Si", 0.8333, 0.1667, 0.3764], ["C", 0.1667, 0.6667, 0.3627], ["C", 0.3333, 0.0, 0.3627], ["C", 0.1667, 0.1667, 0.3627], ["C", 0.3333, 0.5, 0.3627], ["C", 0.5, 0.8333, 0.3627], ["C", 0.5, 0.3333, 0.3627], ["C", 0.6667, 0.6667, 0.3627], ["C", 0.8333, 0.0, 0.3627], ["C", 0.6667, 0.1667, 0.3627], ["C", 0.8333, 0.5, 0.3627], ["C", 0.0, 0.8333, 0.3627], ["C", 0.0, 0.3333, 0.3627], ["H", 0.1667, 0.6667, 0.3395], ["H", 0.3333, 0.0, 0.3395], ["H", 0.1667, 0.1667, 0.3395], ["H", 0.3333, 0.5, 0.3395], ["H", 0.5, 0.8333, 0.3395], ["H", 0.5, 0.3333, 0.3395], ["H", 0.6667, 0.6667, 0.3395], ["H", 0.8333, 0.0, 0.3395], ["H", 0.6667, 0.1667, 0.3395], ["H", 0.8333, 0.5, 0.3395], ["H", 0.0, 0.8333, 0.3395], ["H", 0.0, 0.3333, 0.3395], ["Si", 0.9906, 0.5109, 0.9987], ["Si", 0.1669, 0.8377, 0.0006], ["Si", 0.0017, 0.0132, 0.0021], ["Si", 0.1734, 0.351, 0.9988], ["Si", 0.3301, 0.6747, 0.0001], ["Si", 0.3211, 0.1677, 0.9982], ["Si", 0.5, 0.5157, 0.9986], ["Si", 0.6694, 0.8446, 0.003], ["Si", 0.4944, 0.0042, 0.0009], ["Si", 0.6629, 0.3291, 0.0006], ["Si", 0.8268, 0.6693, 0.0012], ["Si", 0.8295, 0.1719, 0.0033], ["C", 0.1623, 0.6701, 0.014], ["C", 0.3292, 0.007, 0.014], ["C", 0.1659, 0.1787, 0.0138], ["C", 0.335, 0.5109, 0.014], ["C", 0.4989, 0.8391, 0.0136], ["C", 0.4946, 0.3383, 0.0098], ["C", 0.6649, 0.6744, 0.0147], ["C", 0.835, 0.0071, 0.0157], ["C", 0.6616, 0.166, 0.0159], ["C", 0.8243, 0.5016, 0.0144], ["C", 0.9986, 0.8396, 0.012], ["C", 0.0001, 0.3435, 0.0115], ["Si", 0.1658, 0.6667, 0.0547], ["Si", 0.3328, 0.0017, 0.0548], ["Si", 0.167, 0.1692, 0.0549], ["Si", 0.3338, 0.5019, 0.0548], ["Si", 0.4996, 0.834, 0.055], ["Si", 0.4986, 0.3341, 0.0535], ["Si", 0.6657, 0.6672, 0.0554], ["Si", 0.8337, 0.0008, 0.0561], ["Si", 0.6654, 0.1661, 0.0558], ["Si", 0.8318, 0.5, 0.055], ["Si", 0.0001, 0.8344, 0.0546], ["Si", 0.0009, 0.3362, 0.0541], ["C", 0.1667, 0.5, 0.0682], ["C", 0.3333, 0.8333, 0.0682], ["C", 0.1667, 1.0, 0.0682], ["C", 0.3333, 0.3333, 0.0682], ["C", 0.5, 0.6667, 0.0682], ["C", 0.5, 0.1667, 0.0682], ["C", 0.6667, 0.5, 0.0682], ["C", 0.8333, 0.8333, 0.0682], ["C", 0.6667, 1.0, 0.0682], ["C", 0.8333, 0.3333, 0.0682], ["C", 0.0, 0.6667, 0.0682], ["C", 0.0, 0.1667, 0.0682], ["Si", 0.1667, 0.5, 0.1094], ["Si", 0.3333, 0.8333, 0.1094], ["Si", 0.1667, 1.0, 0.1094], ["Si", 0.3333, 0.3333, 0.1094], ["Si", 0.5, 0.6667, 0.1094], ["Si", 0.5, 0.1667, 0.1094], ["Si", 0.6667, 0.5, 0.1094], ["Si", 0.8333, 0.8333, 0.1094], ["Si", 0.6667, 1.0, 0.1094], ["Si", 0.8333, 0.3333, 0.1094], ["Si", 0.0, 0.6667, 0.1094], ["Si", 0.0, 0.1667, 0.1094], ["C", 0.1667, 0.6667, 0.1231], ["C", 0.3333, 0.0, 0.1231], ["C", 0.1667, 0.1667, 0.1231], ["C", 0.3333, 0.5, 0.1231], ["C", 0.5, 0.8333, 0.1231], ["C", 0.5, 0.3333, 0.1231], ["C", 0.6667, 0.6667, 0.1231], ["C", 0.8333, 0.0, 0.1231], ["C", 0.6667, 0.1667, 0.1231], ["C", 0.8333, 0.5, 0.1231], ["C", 0.0, 0.8333, 0.1231], ["C", 0.0, 0.3333, 0.1231], ["Si", 0.1667, 0.6667, 0.1641], ["Si", 0.3333, 0.0, 0.1641], ["Si", 0.1667, 0.1667, 0.1641], ["Si", 0.3333, 0.5, 0.1641], ["Si", 0.5, 0.8333, 0.1641], ["Si", 0.5, 0.3333, 0.1641], ["Si", 0.6667, 0.6667, 0.1641], ["Si", 0.8333, 0.0, 0.1641], ["Si", 0.6667, 0.1667, 0.1641], ["Si", 0.8333, 0.5, 0.1641], ["Si", 0.0, 0.8333, 0.1641], ["Si", 0.0, 0.3333, 0.1641], ["C", 1.0, 0.5, 0.1776], ["C", 0.1667, 0.8333, 0.1776], ["C", 0.0, 0.0, 0.1776], ["C", 0.1667, 0.3333, 0.1776], ["C", 0.3333, 0.6667, 0.1776], ["C", 0.3333, 0.1667, 0.1776], ["C", 0.5, 0.5, 0.1776], ["C", 0.6667, 0.8333, 0.1776], ["C", 0.5, 1.0, 0.1776], ["C", 0.6667, 0.3333, 0.1776], ["C", 0.8333, 0.6667, 0.1776], ["C", 0.8333, 0.1667, 0.1776], ["Si", 1.0, 0.5, 0.2187], ["Si", 0.1667, 0.8333, 0.2187], ["Si", 0.0, 0.0, 0.2187], ["Si", 0.1667, 0.3333, 0.2187], ["Si", 0.3333, 0.6667, 0.2187], ["Si", 0.3333, 0.1667, 0.2187], ["Si", 0.5, 0.5, 0.2187], ["Si", 0.6667, 0.8333, 0.2187], ["Si", 0.5, 1.0, 0.2187], ["Si", 0.6667, 0.3333, 0.2187], ["Si", 0.8333, 0.6667, 0.2187], ["Si", 0.8333, 0.1667, 0.2187], ["C", 0.1667, 0.6667, 0.2324], ["C", 0.3333, 0.0, 0.2324], ["C", 0.1667, 0.1667, 0.2324], ["C", 0.3333, 0.5, 0.2324], ["C", 0.5, 0.8333, 0.2324], ["C", 0.5, 0.3333, 0.2324], ["C", 0.6667, 0.6667, 0.2324], ["C", 0.8333, 0.0, 0.2324], ["C", 0.6667, 0.1667, 0.2324], ["C", 0.8333, 0.5, 0.2324], ["C", 0.0, 0.8333, 0.2324], ["C", 0.0, 0.3333, 0.2324], ["H", 0.1667, 0.6667, 0.2557], ["H", 0.3333, 0.0, 0.2557], ["H", 0.1667, 0.1667, 0.2557], ["H", 0.3333, 0.5, 0.2557], ["H", 0.5, 0.8333, 0.2557], ["H", 0.5, 0.3333, 0.2557], ["H", 0.6667, 0.6667, 0.2557], ["H", 0.8333, 0.0, 0.2557], ["H", 0.6667, 0.1667, 0.2557], ["H", 0.8333, 0.5, 0.2557], ["H", 0.0, 0.8333, 0.2557], ["H", 0.0, 0.3333, 0.2557], ["O", 0.1629, 0.8825, 0.8694], ["Si", 0.2139, 0.7751, 0.7634], ["N", 0.0447, 0.466, 0.9216], ["Si", 0.5611, 0.9607, 0.7812], ["N", 0.5089, 0.5684, 0.9611], ["N", 0.0119, 0.7165, 0.6816], ["N", 0.6963, 0.9593, 0.8739], ["O", 0.4565, 0.6023, 0.6702], ["O", 0.7352, 0.7121, 0.6797], ["O", 0.3038, 0.8972, 0.6785], ["Si", 0.036, 0.3005, 0.6926], ["O", 0.4906, 0.2208, 0.9283], ["N", 0.8916, 0.075, 0.9161], ["N", 0.554, 0.8832, 0.8154], ["O", 0.3067, 0.8508, 0.9148], ["O", 0.3397, 0.1457, 0.6282], ["Si", 0.0662, 0.9462, 0.8555], ["O", 0.6848, 0.3126, 0.6294], ["O", 0.2217, 0.2318, 0.9112], ["O", 0.75, 0.331, 0.729], ["Si", 0.2016, 0.2731, 0.8759], ["Si", 0.1784, 0.7723, 0.6986], ["Si", 0.1573, 0.112, 0.9367], ["O", 0.7099, 0.8645, 0.9652], ["Si", 0.6787, 0.6983, 0.9498], ["O", 0.5867, 0.6796, 0.8699], ["Si", 0.9345, 0.8068, 0.9112], ["Si", 0.4868, 0.6091, 0.7612], ["Si", 0.5974, 0.3563, 0.9073], ["Si", 0.9341, 0.5224, 0.9299], ["O", 0.8, 0.6728, 0.966], ["N", 0.5972, 0.5361, 0.7615], ["Si", 0.3517, 0.4345, 0.8165], ["O", 0.1061, 0.3506, 0.8766], ["Si", 0.3978, 0.7322, 0.8037], ["O", 0.8913, 0.6427, 0.8133], ["Si", 0.6662, 0.2523, 0.7591], ["N", 0.3956, 0.8233, 0.7723], ["O", 0.0005, 0.0487, 0.965], ["N", 0.6805, 0.1121, 0.769], ["O", 0.075, 0.9514, 0.9233], ["O", 0.1949, 0.4208, 0.6808], ["Si", 0.616, 0.6777, 0.6544], ["Si", 0.1332, 0.5055, 0.7983], ["O", 0.6565, 0.1049, 0.9204], ["O", 0.5016, 0.2377, 0.757], ["O", 0.0057, 0.9151, 0.8239], ["O", 0.7606, 0.4342, 0.9203], ["Si", 0.8573, 0.0224, 0.6479], ["N", 0.9857, 0.1363, 0.6754], ["O", 0.8657, 0.8087, 0.7776], ["O", 0.1925, 0.8313, 0.7317], ["N", 0.3283, 0.6838, 0.9621], ["N", 0.7801, 0.489, 0.6791], ["Si", 0.3392, 0.5403, 0.946], ["Si", 0.1929, 0.5231, 0.7324], ["O", 0.2172, 0.3862, 0.9637], ["Si", 0.3012, 0.4932, 0.6536], ["O", 0.2714, 0.1429, 0.9631], ["O", 0.6286, 0.7706, 0.7522], ["N", 0.2239, 0.3258, 0.6345], ["Si", 0.9888, 0.8012, 0.7977], ["Si", 0.1351, 0.1498, 0.6531], ["O", 0.9177, 0.3453, 0.6849], ["O", 0.8369, 0.6926, 0.7286], ["O", 0.5797, 0.2749, 0.8772], ["Si", 0.8494, 0.0381, 0.9497], ["O", 0.182, 0.8613, 0.6295], ["Si", 0.842, 0.4752, 0.8109], ["N", 0.1505, 0.58, 0.7641], ["Si", 0.9234, 0.5903, 0.6535], ["Si", 0.576, 0.15, 0.9443], ["O", 0.9949, 0.5168, 0.6332], ["Si", 0.7693, 0.3396, 0.6944], ["Si", 0.7262, 0.8222, 0.8833], ["O", 0.9561, 0.5367, 0.9658], ["O", 0.8216, 0.2528, 0.8789], ["Si", 0.7778, 0.1089, 0.8975], ["N", 0.7561, 0.7659, 0.9174], ["N", 0.4837, 0.0166, 0.6341], ["O", 0.2974, 0.6132, 0.6314], ["O", 0.7914, 0.1335, 0.6329], ["N", 0.7096, 0.381, 0.787], ["N", 0.3375, 0.5436, 0.9087], ["N", 0.0002, 0.0291, 0.6298], ["Si", 0.3004, 0.9969, 0.6506], ["O", 0.1978, 0.6305, 0.7062], ["O", 0.6688, 0.2846, 0.9672], ["Si", 0.3226, 0.8361, 0.949], ["O", 0.3541, 0.5428, 0.7386], ["O", 0.8164, 0.1458, 0.9683], ["O", 0.0767, 0.3481, 0.727], ["O", 0.9723, 0.6834, 0.9166], ["O", 0.8583, 0.6619, 0.6303], ["O", 0.4265, 0.3457, 0.8031], ["Si", 0.7441, 0.7067, 0.7548], ["Si", 0.6403, 0.1576, 0.645], ["N", 0.4396, 0.5996, 0.7979], ["N", 0.1476, 0.832, 0.7886], ["O", 0.2412, 0.6469, 0.8195], ["O", 0.4182, 0.8959, 0.8636], ["O", 0.5592, 0.5436, 0.63], ["N", 0.4734, 0.9931, 0.9635], ["O", 0.133, 0.116, 0.8613], ["O", 0.969, 0.4346, 0.8086], ["O", 0.9076, 0.8519, 0.8765], ["O", 0.1835, 0.3842, 0.807], ["Si", 0.5748, 0.9626, 0.8478], ["O", 0.1845, 0.8345, 0.9655], ["Si", 0.2651, 0.8151, 0.8801], ["Si", 0.4561, 0.5278, 0.8837], ["Si", 0.7081, 0.2737, 0.8589], ["O", 0.631, 0.1298, 0.8394], ["O", 0.7855, 0.4269, 0.844], ["O", 0.6483, 0.1847, 0.6794], ["Si", 0.8374, 0.6564, 0.695], ["Si", 0.5511, 0.3784, 0.7781], ["N", 0.3557, 0.4097, 0.8565], ["Si", 0.1572, 0.5009, 0.8952], ["N", 0.6986, 0.8492, 0.637], ["O", 0.2129, 0.073, 0.6705], ["O", 0.5396, 0.469, 0.9045], ["O", 0.1884, 0.6429, 0.8759]]}, "structure_after_r2scan": {"lattice_angstrom": [[9.228, 5.328, 0.0], [-9.228, 5.328, 0.0], [0.0, 0.0, 46.044]], "sites_fractional": [["Si", 0.0012, 0.4991, 0.5967], ["Si", 0.1698, 0.8341, 0.5942], ["Si", 0.0035, 0.9997, 0.5924], ["Si", 0.1819, 0.3285, 0.597], ["Si", 0.328, 0.6543, 0.5965], ["Si", 0.3316, 0.1603, 0.5928], ["Si", 0.514, 0.5053, 0.5953], ["Si", 0.6736, 0.8338, 0.5978], ["Si", 0.4913, 0.9961, 0.5963], ["Si", 0.6703, 0.3279, 0.5941], ["Si", 0.8406, 0.664, 0.595], ["Si", 0.8302, 0.1607, 0.5944], ["C", 0.1671, 0.6635, 0.5822], ["C", 0.3338, 0.9966, 0.5794], ["C", 0.1696, 0.1649, 0.5793], ["C", 0.3411, 0.4982, 0.5816], ["C", 0.4992, 0.8285, 0.5852], ["C", 0.5034, 0.3319, 0.5827], ["C", 0.6762, 0.671, 0.5815], ["C", 0.8328, 0.9978, 0.5811], ["C", 0.6649, 0.1596, 0.5809], ["C", 0.8351, 0.4955, 0.5811], ["C", 0.0025, 0.8312, 0.5809], ["C", 0.0047, 0.3305, 0.5852], ["Si", 0.1666, 0.666, 0.541], ["Si", 0.3334, 0.999, 0.5397], ["Si", 0.1672, 0.167, 0.5397], ["Si", 0.3348, 0.4995, 0.5409], ["Si", 0.4997, 0.8321, 0.542], ["Si", 0.5005, 0.3334, 0.5409], ["Si", 0.6686, 0.6683, 0.5407], ["Si", 0.8321, 0.999, 0.5403], ["Si", 0.6659, 0.1648, 0.5403], ["Si", 0.8337, 0.4993, 0.5405], ["Si", 0.0003, 0.8327, 0.5403], ["Si", 0.0011, 0.3329, 0.5417], ["C", 0.1667, 0.5, 0.5269], ["C", 0.3333, 0.8333, 0.5269], ["C", 0.1667, 1.0, 0.5269], ["C", 0.3333, 0.3333, 0.5269], ["C", 0.5, 0.6667, 0.5269], ["C", 0.5, 0.1667, 0.5269], ["C", 0.6667, 0.5, 0.5269], ["C", 0.8333, 0.8333, 0.5269], ["C", 0.6667, 1.0, 0.5269], ["C", 0.8333, 0.3333, 0.5269], ["C", 0.0, 0.6667, 0.5269], ["C", 0.0, 0.1667, 0.5269], ["Si", 0.1667, 0.5, 0.4858], ["Si", 0.3333, 0.8333, 0.4858], ["Si", 0.1667, 1.0, 0.4858], ["Si", 0.3333, 0.3333, 0.4858], ["Si", 0.5, 0.6667, 0.4858], ["Si", 0.5, 0.1667, 0.4858], ["Si", 0.6667, 0.5, 0.4858], ["Si", 0.8333, 0.8333, 0.4858], ["Si", 0.6667, 1.0, 0.4858], ["Si", 0.8333, 0.3333, 0.4858], ["Si", 0.0, 0.6667, 0.4858], ["Si", 0.0, 0.1667, 0.4858], ["C", 0.1667, 0.6667, 0.4721], ["C", 0.3333, 0.0, 0.4721], ["C", 0.1667, 0.1667, 0.4721], ["C", 0.3333, 0.5, 0.4721], ["C", 0.5, 0.8333, 0.4721], ["C", 0.5, 0.3333, 0.4721], ["C", 0.6667, 0.6667, 0.4721], ["C", 0.8333, 0.0, 0.4721], ["C", 0.6667, 0.1667, 0.4721], ["C", 0.8333, 0.5, 0.4721], ["C", 0.0, 0.8333, 0.4721], ["C", 0.0, 0.3333, 0.4721], ["Si", 0.1667, 0.6667, 0.4311], ["Si", 0.3333, 0.0, 0.4311], ["Si", 0.1667, 0.1667, 0.4311], ["Si", 0.3333, 0.5, 0.4311], ["Si", 0.5, 0.8333, 0.4311], ["Si", 0.5, 0.3333, 0.4311], ["Si", 0.6667, 0.6667, 0.4311], ["Si", 0.8333, 0.0, 0.4311], ["Si", 0.6667, 0.1667, 0.4311], ["Si", 0.8333, 0.5, 0.4311], ["Si", 0.0, 0.8333, 0.4311], ["Si", 0.0, 0.3333, 0.4311], ["C", 1.0, 0.5, 0.4176], ["C", 0.1667, 0.8333, 0.4176], ["C", 0.0, 0.0, 0.4176], ["C", 0.1667, 0.3333, 0.4176], ["C", 0.3333, 0.6667, 0.4176], ["C", 0.3333, 0.1667, 0.4176], ["C", 0.5, 0.5, 0.4176], ["C", 0.6667, 0.8333, 0.4176], ["C", 0.5, 1.0, 0.4176], ["C", 0.6667, 0.3333, 0.4176], ["C", 0.8333, 0.6667, 0.4176], ["C", 0.8333, 0.1667, 0.4176], ["Si", 1.0, 0.5, 0.3764], ["Si", 0.1667, 0.8333, 0.3764], ["Si", 0.0, 0.0, 0.3764], ["Si", 0.1667, 0.3333, 0.3764], ["Si", 0.3333, 0.6667, 0.3764], ["Si", 0.3333, 0.1667, 0.3764], ["Si", 0.5, 0.5, 0.3764], ["Si", 0.6667, 0.8333, 0.3764], ["Si", 0.5, 1.0, 0.3764], ["Si", 0.6667, 0.3333, 0.3764], ["Si", 0.8333, 0.6667, 0.3764], ["Si", 0.8333, 0.1667, 0.3764], ["C", 0.1667, 0.6667, 0.3627], ["C", 0.3333, 0.0, 0.3627], ["C", 0.1667, 0.1667, 0.3627], ["C", 0.3333, 0.5, 0.3627], ["C", 0.5, 0.8333, 0.3627], ["C", 0.5, 0.3333, 0.3627], ["C", 0.6667, 0.6667, 0.3627], ["C", 0.8333, 0.0, 0.3627], ["C", 0.6667, 0.1667, 0.3627], ["C", 0.8333, 0.5, 0.3627], ["C", 0.0, 0.8333, 0.3627], ["C", 0.0, 0.3333, 0.3627], ["H", 0.1667, 0.6667, 0.3395], ["H", 0.3333, 0.0, 0.3395], ["H", 0.1667, 0.1667, 0.3395], ["H", 0.3333, 0.5, 0.3395], ["H", 0.5, 0.8333, 0.3395], ["H", 0.5, 0.3333, 0.3395], ["H", 0.6667, 0.6667, 0.3395], ["H", 0.8333, 0.0, 0.3395], ["H", 0.6667, 0.1667, 0.3395], ["H", 0.8333, 0.5, 0.3395], ["H", 0.0, 0.8333, 0.3395], ["H", 0.0, 0.3333, 0.3395], ["Si", 0.9896, 0.5053, 0.9983], ["Si", 0.1665, 0.8331, 0.0001], ["Si", 0.0018, 0.0091, 0.0018], ["Si", 0.1729, 0.346, 0.9985], ["Si", 0.3294, 0.6691, 0.9996], ["Si", 0.3205, 0.1627, 0.9978], ["Si", 0.4992, 0.5103, 0.9982], ["Si", 0.6691, 0.84, 0.0025], ["Si", 0.4938, 0.9993, 0.0005], ["Si", 0.6621, 0.3242, 0.9998], ["Si", 0.8267, 0.6651, 0.0009], ["Si", 0.8297, 0.1681, 0.0026], ["C", 0.1616, 0.6658, 0.0137], ["C", 0.3289, 0.0029, 0.0139], ["C", 0.1658, 0.1748, 0.0136], ["C", 0.3345, 0.5064, 0.0139], ["C", 0.4985, 0.8347, 0.0135], ["C", 0.4945, 0.3341, 0.0096], ["C", 0.6648, 0.6706, 0.0145], ["C", 0.8346, 0.0033, 0.0154], ["C", 0.6619, 0.1624, 0.0156], ["C", 0.8238, 0.4976, 0.0141], ["C", 0.9985, 0.8361, 0.0118], ["C", 0.9999, 0.3395, 0.0114], ["Si", 0.1656, 0.6658, 0.0545], ["Si", 0.3327, 0.001, 0.0546], ["Si", 0.167, 0.1686, 0.0547], ["Si", 0.3337, 0.5013, 0.0546], ["Si", 0.4996, 0.8332, 0.0548], ["Si", 0.4986, 0.3333, 0.0533], ["Si", 0.6656, 0.6666, 0.0552], ["Si", 0.8336, 0.0003, 0.0558], ["Si", 0.6654, 0.1655, 0.0555], ["Si", 0.8313, 0.499, 0.0547], ["Si", 0.0001, 0.8337, 0.0544], ["Si", 0.0008, 0.3354, 0.0539], ["C", 0.1667, 0.5, 0.0682], ["C", 0.3333, 0.8333, 0.0682], ["C", 0.1667, 1.0, 0.0682], ["C", 0.3333, 0.3333, 0.0682], ["C", 0.5, 0.6667, 0.0682], ["C", 0.5, 0.1667, 0.0682], ["C", 0.6667, 0.5, 0.0682], ["C", 0.8333, 0.8333, 0.0682], ["C", 0.6667, 1.0, 0.0682], ["C", 0.8333, 0.3333, 0.0682], ["C", 0.0, 0.6667, 0.0682], ["C", 0.0, 0.1667, 0.0682], ["Si", 0.1667, 0.5, 0.1094], ["Si", 0.3333, 0.8333, 0.1094], ["Si", 0.1667, 1.0, 0.1094], ["Si", 0.3333, 0.3333, 0.1094], ["Si", 0.5, 0.6667, 0.1094], ["Si", 0.5, 0.1667, 0.1094], ["Si", 0.6667, 0.5, 0.1094], ["Si", 0.8333, 0.8333, 0.1094], ["Si", 0.6667, 1.0, 0.1094], ["Si", 0.8333, 0.3333, 0.1094], ["Si", 0.0, 0.6667, 0.1094], ["Si", 0.0, 0.1667, 0.1094], ["C", 0.1667, 0.6667, 0.1231], ["C", 0.3333, 0.0, 0.1231], ["C", 0.1667, 0.1667, 0.1231], ["C", 0.3333, 0.5, 0.1231], ["C", 0.5, 0.8333, 0.1231], ["C", 0.5, 0.3333, 0.1231], ["C", 0.6667, 0.6667, 0.1231], ["C", 0.8333, 0.0, 0.1231], ["C", 0.6667, 0.1667, 0.1231], ["C", 0.8333, 0.5, 0.1231], ["C", 0.0, 0.8333, 0.1231], ["C", 0.0, 0.3333, 0.1231], ["Si", 0.1667, 0.6667, 0.1641], ["Si", 0.3333, 0.0, 0.1641], ["Si", 0.1667, 0.1667, 0.1641], ["Si", 0.3333, 0.5, 0.1641], ["Si", 0.5, 0.8333, 0.1641], ["Si", 0.5, 0.3333, 0.1641], ["Si", 0.6667, 0.6667, 0.1641], ["Si", 0.8333, 0.0, 0.1641], ["Si", 0.6667, 0.1667, 0.1641], ["Si", 0.8333, 0.5, 0.1641], ["Si", 0.0, 0.8333, 0.1641], ["Si", 0.0, 0.3333, 0.1641], ["C", 1.0, 0.5, 0.1776], ["C", 0.1667, 0.8333, 0.1776], ["C", 0.0, 0.0, 0.1776], ["C", 0.1667, 0.3333, 0.1776], ["C", 0.3333, 0.6667, 0.1776], ["C", 0.3333, 0.1667, 0.1776], ["C", 0.5, 0.5, 0.1776], ["C", 0.6667, 0.8333, 0.1776], ["C", 0.5, 1.0, 0.1776], ["C", 0.6667, 0.3333, 0.1776], ["C", 0.8333, 0.6667, 0.1776], ["C", 0.8333, 0.1667, 0.1776], ["Si", 1.0, 0.5, 0.2187], ["Si", 0.1667, 0.8333, 0.2187], ["Si", 0.0, 0.0, 0.2187], ["Si", 0.1667, 0.3333, 0.2187], ["Si", 0.3333, 0.6667, 0.2187], ["Si", 0.3333, 0.1667, 0.2187], ["Si", 0.5, 0.5, 0.2187], ["Si", 0.6667, 0.8333, 0.2187], ["Si", 0.5, 1.0, 0.2187], ["Si", 0.6667, 0.3333, 0.2187], ["Si", 0.8333, 0.6667, 0.2187], ["Si", 0.8333, 0.1667, 0.2187], ["C", 0.1667, 0.6667, 0.2324], ["C", 0.3333, 0.0, 0.2324], ["C", 0.1667, 0.1667, 0.2324], ["C", 0.3333, 0.5, 0.2324], ["C", 0.5, 0.8333, 0.2324], ["C", 0.5, 0.3333, 0.2324], ["C", 0.6667, 0.6667, 0.2324], ["C", 0.8333, 0.0, 0.2324], ["C", 0.6667, 0.1667, 0.2324], ["C", 0.8333, 0.5, 0.2324], ["C", 0.0, 0.8333, 0.2324], ["C", 0.0, 0.3333, 0.2324], ["H", 0.1667, 0.6667, 0.2557], ["H", 0.3333, 0.0, 0.2557], ["H", 0.1667, 0.1667, 0.2557], ["H", 0.3333, 0.5, 0.2557], ["H", 0.5, 0.8333, 0.2557], ["H", 0.5, 0.3333, 0.2557], ["H", 0.6667, 0.6667, 0.2557], ["H", 0.8333, 0.0, 0.2557], ["H", 0.6667, 0.1667, 0.2557], ["H", 0.8333, 0.5, 0.2557], ["H", 0.0, 0.8333, 0.2557], ["H", 0.0, 0.3333, 0.2557], ["O", 0.1615, 0.8669, 0.8694], ["Si", 0.211, 0.7558, 0.7636], ["N", 0.048, 0.4554, 0.9215], ["Si", 0.5548, 0.9417, 0.7811], ["N", 0.5073, 0.5608, 0.9609], ["N", 0.0119, 0.7051, 0.6814], ["N", 0.6932, 0.9405, 0.8737], ["O", 0.4569, 0.5988, 0.6694], ["O", 0.7348, 0.6979, 0.6796], ["O", 0.303, 0.8743, 0.6782], ["Si", 0.0386, 0.2871, 0.692], ["O", 0.4887, 0.2041, 0.927], ["N", 0.8925, 0.0631, 0.9158], ["N", 0.5498, 0.863, 0.8151], ["O", 0.3065, 0.8387, 0.9146], ["O", 0.3002, 0.1273, 0.6274], ["Si", 0.0637, 0.9283, 0.8551], ["O", 0.6858, 0.308, 0.6292], ["O", 0.2175, 0.2144, 0.9108], ["O", 0.7516, 0.3159, 0.7289], ["Si", 0.1985, 0.2556, 0.8754], ["Si", 0.1761, 0.7543, 0.699], ["Si", 0.1529, 0.0978, 0.9367], ["O", 0.7105, 0.8574, 0.9648], ["Si", 0.6769, 0.6885, 0.9495], ["O", 0.5857, 0.6594, 0.8686], ["Si", 0.9311, 0.7917, 0.9114], ["Si", 0.4841, 0.5862, 0.7609], ["Si", 0.597, 0.3395, 0.9062], ["Si", 0.9336, 0.5076, 0.9292], ["O", 0.7994, 0.665, 0.9657], ["N", 0.5934, 0.5114, 0.7613], ["Si", 0.3484, 0.4122, 0.8158], ["O", 0.105, 0.3357, 0.8762], ["Si", 0.394, 0.7099, 0.8035], ["O", 0.8915, 0.6183, 0.8116], ["Si", 0.6632, 0.2295, 0.7583], ["N", 0.3919, 0.8013, 0.772], ["O", 0.0008, 0.0433, 0.9647], ["N", 0.6744, 0.0848, 0.7658], ["O", 0.0709, 0.9358, 0.9239], ["O", 0.1959, 0.4113, 0.68], ["Si", 0.6178, 0.6721, 0.6545], ["Si", 0.1289, 0.4821, 0.798], ["O", 0.6543, 0.0879, 0.9202], ["O", 0.4993, 0.2153, 0.756], ["O", 0.999, 0.8902, 0.8241], ["O", 0.7608, 0.4159, 0.919], ["Si", 0.8656, 0.0165, 0.648], ["N", 0.9944, 0.1287, 0.6739], ["O", 0.8623, 0.7864, 0.7776], ["O", 0.1918, 0.8138, 0.7318], ["N", 0.3273, 0.6751, 0.9616], ["N", 0.7806, 0.4756, 0.6786], ["Si", 0.3372, 0.5306, 0.9455], ["Si", 0.1903, 0.5049, 0.7326], ["O", 0.2168, 0.3777, 0.9635], ["Si", 0.301, 0.4882, 0.6531], ["O", 0.2699, 0.1327, 0.9629], ["O", 0.6255, 0.7458, 0.7514], ["N", 0.23, 0.3244, 0.6331], ["Si", 0.987, 0.7796, 0.7974], ["Si", 0.1547, 0.14, 0.6499], ["O", 0.9185, 0.3309, 0.6842], ["O", 0.8333, 0.6706, 0.7288], ["O", 0.5778, 0.2565, 0.8763], ["Si", 0.8487, 0.0313, 0.9494], ["O", 0.1815, 0.8474, 0.6292], ["Si", 0.8392, 0.4503, 0.8103], ["N", 0.1456, 0.5596, 0.7641], ["Si", 0.923, 0.5808, 0.6533], ["Si", 0.5759, 0.1379, 0.9437], ["O", 0.9937, 0.5088, 0.6325], ["Si", 0.7726, 0.3282, 0.6945], ["Si", 0.7219, 0.8025, 0.8825], ["O", 0.9529, 0.5242, 0.9652], ["O", 0.8198, 0.2345, 0.8786], ["Si", 0.7749, 0.0907, 0.8971], ["N", 0.7517, 0.7499, 0.9168], ["N", 0.4772, 0.0222, 0.6335], ["O", 0.2947, 0.6074, 0.631], ["O", 0.7877, 0.125, 0.6323], ["N", 0.7046, 0.3541, 0.7868], ["N", 0.3377, 0.5287, 0.9081], ["N", 0.0047, 0.0248, 0.6284], ["Si", 0.2958, 0.977, 0.6517], ["O", 0.1927, 0.6112, 0.7063], ["O", 0.6641, 0.2757, 0.9665], ["Si", 0.3221, 0.827, 0.9487], ["O", 0.3517, 0.5236, 0.7382], ["O", 0.8166, 0.1401, 0.9677], ["O", 0.0768, 0.3308, 0.7264], ["O", 0.9685, 0.6675, 0.9158], ["O", 0.8595, 0.6546, 0.6301], ["O", 0.4204, 0.3213, 0.8024], ["Si", 0.7401, 0.6828, 0.7552], ["Si", 0.6398, 0.1536, 0.6451], ["N", 0.4363, 0.5778, 0.7975], ["N", 0.1478, 0.8178, 0.7883], ["O", 0.2371, 0.6234, 0.8193], ["O", 0.4166, 0.8807, 0.8633], ["O", 0.5611, 0.5397, 0.6297], ["N", 0.4726, 0.9835, 0.9633], ["O", 0.1274, 0.0983, 0.8606], ["O", 0.9637, 0.4061, 0.808], ["O", 0.9054, 0.8354, 0.8766], ["O", 0.1806, 0.3611, 0.8063], ["Si", 0.5726, 0.9441, 0.8473], ["O", 0.1849, 0.8269, 0.9652], ["Si", 0.2645, 0.8006, 0.8799], ["Si", 0.4545, 0.5092, 0.8831], ["Si", 0.7067, 0.2546, 0.8583], ["O", 0.6316, 0.1113, 0.8386], ["O", 0.7849, 0.4082, 0.8436], ["O", 0.648, 0.1755, 0.6793], ["Si", 0.8366, 0.6415, 0.6952], ["Si", 0.5467, 0.353, 0.778], ["N", 0.353, 0.39, 0.8561], ["Si", 0.1579, 0.4862, 0.8948], ["N", 0.7042, 0.8437, 0.6368], ["O", 0.2161, 0.056, 0.6717], ["O", 0.5396, 0.4522, 0.9038], ["O", 0.1881, 0.6285, 0.8756]]}, "definitions": "The barrier for holes is the channel's valence edge less the insulator's, and that for electrons is the insulator's conduction edge less the channel's. By our own rule, the glass's valence edge passes over one filled level for every 20 anions, which in oxides usually puts it 0.2 to 0.7 eV under the highest, and with nitrogen can put it further. Its conduction edge passes over up to as many empty levels that are spread over fewer than ten atoms.", "run_times": ["r²SCAN and HSE06 on the channel's crystal (8 atoms): 8 s on 16 vCPUs (Intel Xeon).", "melt, quench and vibrations of the glass with PET-MAD, 6 runs (118 atoms): 2,823 to 2,901 s each on 4 vCPUs (AMD EPYC).", "r²SCAN relaxation of the glass in the DFT code, 6 runs (118 atoms): 81 to 374 s each on 16 vCPUs (AMD EPYC, Intel Xeon).", "levels of the glass in the DFT code, once with HSE06 and twice with dielectric-dependent PBE0, 6 runs (118 atoms): 159 to 203 s each on 16 vCPUs (AMD EPYC).", "melt and quench of the insulator on the channel with PET-MAD, 10 runs (291 atoms): 828 to 2,012 s each on 16 vCPUs (AMD EPYC, Intel Xeon).", "r²SCAN relaxation of the stack in the DFT code, 10 runs (387 atoms): 128 to 334 s each on 16 vCPUs (AMD EPYC, Intel Xeon)."]}